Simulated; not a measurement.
{"formula": "Sr3AuSn3Bi2", "space_group": "P-62m", "property": "Mössbauer parameters", "of": {"nucleus": "119Sn"}, "method": {"name": "r²SCAN+rVV10", "program": "dft", "known_error": "In our tests its isomer shifts missed 27 measured ones by 0.12 mm/s on average, and its splittings were typically a quarter off, and too large for tin(II)."}, "notes": ["The parameters are for atoms at rest. Velocities are for the γ ray of 23.87 keV. The splitting has the sign of eQVzz, for the excited level's tabulated quadrupole moment Q of −132 mb (Stone, IAEA, INDC(NDS)-0833, 2021).", "The isomer shift is against CaSnO₃ or SnO₂, from the density at the nucleus by a straight line that is fitted to the measured shifts of 27 sites. How well it ranks similar crystals hasn't been tested.", "Spin–orbit coupling is left out, which can move the gradients at and beside Au, Sn and Bi. In our tests it moved some heavy elements' by next to nothing, and Bi's in Bi₂Se₃ by over half."], "structure": {"cell": {"a": 8.346, "c": 4.55}, "sites": [["Sr", "3f", 0.3912, 0, 0], ["Au", "1a", 0, 0, 0], ["Sn", "3g", 0.7739, 0, 0.5], ["Bi", "2d", "1/3", "2/3", 0.5]], "relaxed_in": "r²SCAN+rVV10", "starting_structure": "a calculated one from the Alexandria database"}, "values": {"sites": {"Sn": {"isomer_shift_mm_per_s": 2.51, "quadrupole_splitting_mm_per_s": -0.83, "Vzz_1e21_V_per_m2": 9.55, "asymmetry": 0.58, "Vzz_axis": "at right angles to c"}}}, "ground_state": {"method": "r²SCAN+rVV10", "program": "dft", "energy_above_hull_meV_per_atom": 51, "magnetic_order": "none"}, "notes_on_the_results": {"notes": ["By Löwdin's projections, Sn's valence shell holds 1.56 s and 2.65 p electrons, of which the p orbital along the axis of Vzz holds 0.77 electrons, and the two across it 0.94 each on average. These counts move charge from anions to cations, so they compare only between sites with like neighbours, and to about 0.03 electron. In our tests an imbalance of under 0.2 electron followed the gradient poorly. In a few test crystals an s electron was worth about +3.6 mm/s of shift, and a p electron −0.4."]}, "run_times": {"this_property": ["r²SCAN+rVV10 single point with electric field gradients, 2 runs (9 atoms): 17 s (896 k-points) and 24 s (1,800 k-points) on 16 vCPUs (AMD EPYC).", "r²SCAN+rVV10 single point (9 atoms, 396 k-points): 46 s on 4 vCPUs (AMD EPYC).", "Together these used 14 vCPU-minutes."]}}